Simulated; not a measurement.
{"formula": "NiAl", "space_group": "Pm-3m", "property": "thermal expansion", "method": {"name": "the quasi-harmonic approximation to first order (Grüneisen's relation), by finite displacements in r²SCAN", "program": "The DFT code for the forces and stresses, with our own scripts for the phonons and their sums", "known_error": "In our test of r²SCAN on 24 metals, mostly elements, the mean coefficient near 300 K was typically 10% from the measured one, and nine in ten were within 27%."}, "notes": ["The phonons are frozen waves at 4 special wavevectors, in supercells of up to 12 atoms, with the crystal pulled and pushed by up to 0.8%.", "The modes and the stiffness are kept as at 0 K, so above 300 K a real crystal's coefficient usually rises further than these do.", "The full quasi-harmonic approximation, which lets the crystal soften as it swells, is no surer than the first order. Here it takes each frequency as a straight line in the strain, which raised its value by 1 to 8% in our test on seven cubic crystals.", "In our test, a finer set of wavevectors typically moved the Grüneisen parameter of a group of modes by under 0.1, but by up to 0.4, and its mean frequency by up to 6%.", "Left out are defects, melting and other changes of phase, and any anharmonicity beyond the modes' shift with strain.", "The electrons are smeared by 0.25 eV, which weakens any anomaly that comes from the Fermi surface.", "A mean coefficient is over the directions, and at one temperature unless a range is named. The bulk moduli are Reuss's bound. Those at 0 and 300 K are the static lattice's at those temperatures' volumes, so they have only the softening that comes from swelling. The modes are grouped by frequency, and their Grüneisen parameters are weighted by heat capacity. Those, the thermal pressures and any compliances are at the volume of 0 K with zero-point motion, and the mean coefficient is the thermal pressure over three times the modulus there."], "caution": "The crystal's structure or ground state is in some doubt; see the notes after the results.", "structure": {"cell": {"a": 2.863}, "sites": [["Ni", "1a", 0, 0, 0], ["Al", "1b", 0.5, 0.5, 0.5]], "relaxed_in": "r²SCAN", "starting_structure": "a measured one from the Crystallography Open Database"}, "values": {"mean_linear_expansion_at_300_K_1e-6_per_K": 11.4, "mean_linear_expansion_by_temperature_1e-6_per_K": {"100 K": 5.8, "200 K": 9.9, "300 K": 11.4, "400 K": 12.0, "500 K": 12.3, "700 K": 12.6, "1000 K": 12.8, "1300 K": 12.9}, "mean_linear_expansion_from_300_to_1000_K_1e-6_per_K": 12.4, "fully_quasi_harmonic_expansion_at_300_K_1e-6_per_K": 12.0, "electrons_part_of_expansion_1e-6_per_K": 0.1, "mean_gruneisen_parameter_at_300_K": 1.86, "mean_frequency_by_half_of_the_modes_cm-1": {"lower": 153, "upper": 323}, "gruneisen_parameter_by_half_of_the_modes": {"lower": 2.0, "upper": 1.8}, "part_of_mean_expansion_by_half_of_the_modes_1e-6_per_K": {"lower": 6.3, "upper": 4.9}, "thermal_pressure_at_300_K_MPa_per_K": 5.9, "zero_point_swelling_percent_of_volume": 0.64, "volume_at_300_K_Å3_per_atom": 11.89, "density_at_300_K_g_per_cm3": 5.98, "static_bulk_modulus_GPa": 176, "bulk_modulus_at_0_K_GPa": 172, "bulk_modulus_at_300_K_GPa": 168, "heat_capacity_at_constant_pressure_at_300_K_J_per_K_mol_atoms": 22.9, "specific_heat_at_300_K_J_per_g_K": 0.534, "electrons_part_of_heat_capacity_J_per_K_mol_atoms": 0.3}, "measured": ["The measured bulk modulus is 158 GPa (quoted by Xing et al., Journal of Materials Science & Technology, 2018).", "The measured heat capacity is 22.95 J/(K·mol of atoms), at 300 K (quoted by Nath et al., arXiv:1603.06924, 2016).", "Measured: bulk modulus 166 GPa.", "Measured: density 5850 kg/m³, or 5.85 g/cm³.", "Measured: density 5.9 g/cm³ (B2).", "Measured: density 5.9 g/cm³ (298 K).", "Measured: heat capacity 45.9 J/(mol K), or 22.95 J/(K·mol of atoms) (300 K).", "Measured: heat capacity 45.9 J/(mol K) (300 K).", "Measured: heat capacity 10.984 cal/(mol K) (298 K).", "Measured: linear thermal expansion coefficient 13.5 10⁻⁶/K (polycrystal, 293 to 473 K, push-rod dilatometry).", "Measured: linear thermal expansion coefficient 15.1 10⁻⁶/K (B2 (CsCl type)).", "Measured: linear thermal expansion coefficient 14.8 10⁻⁶/K (mean up to 800 C).", "Measured: volume 11.96 Å³/atom (diffraction)."], "ground_state": {"method": "r²SCAN", "program": "dft", "energy_above_hull_meV_per_atom": 0, "magnetic_order": "none"}, "notes_on_the_results": {"notes": ["The wavevectors were chosen by the learned potentials PET-OMAD and PET-MAD, which give 14.5 and 13.6 × 10⁻⁶/K for the mean coefficient, on structures that the potentials relaxed and DFT didn't. In our tests such a set typically missed a denser one's mean coefficient by 1%, and one time in ten by 4%.", "No mode at these wavevectors has a negative Grüneisen parameter.", "In DFT the crystal passes our test of stability at the wavevectors that give these numbers, near the volume that zero-point motion gives it. It is stable throughout the zone in the learned potentials PET-OMAD, PET-MAD and PET-OMat, on structures that the potentials relaxed and DFT didn't.", "A separate calculation of its harmonic spectrum, by frozen waves, found no imaginary mode at its own wavevectors.", "The remaining notes are on the crystal's structure and ground state.", "Learned potentials relaxed some other structures of this formula and put them higher, and DFT didn't calculate them, so one may still be lower."]}, "run_times": {"this_property": ["The learned potential PET-OMAD, relaxation, and quasi-harmonic phonons in supercells (2-atom unit cell): 29 s on 4 vCPUs (AMD EPYC).", "The learned potential PET-MAD, relaxation, and quasi-harmonic phonons in supercells (2-atom unit cell): 41 s on 4 vCPUs (AMD EPYC).", "The learned potential PET-OMat, relaxation, and quasi-harmonic phonons in supercells (2-atom unit cell): 30 s on 4 vCPUs (AMD EPYC).", "r²SCAN single point, 9 runs: from 2 s (2 atoms, 9,826 k-points) to 31 s (12 atoms, 192 k-points) on 4 vCPUs, summing to 82 s.", "r²SCAN single point, 5 runs (12 atoms): from 23 s (200 k-points) to 32 s (210 k-points) on 16 vCPUs, summing to 2.2 min.", "Together these used 47 vCPU-minutes."]}}